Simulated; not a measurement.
{"formula": "CeBS3", "space_group": "Pna2_1", "property": "surface energy and band edges", "of": {"face": "(1 0 0)", "termination": "half a plane of S, with Ce at 0.87 Å beneath it as cut"}, "method": {"name": "r²SCAN on a slab", "program": "dft"}, "notes": ["The cut leaves half of one plane on each side, and a face that ends in a whole plane can have very different values.", "The cut breaks 11.1 Ce–S (2.94 to 3.15 Å) bonds per nm², for the two new faces together.", "The slab is bare and stoichiometric. A learned potential (PET-OMat) chose its cut and starting positions, from which r²SCAN relaxed it, with its middle held.", "The remaining notes are on the crystal's structure and ground state.", "r²SCAN leaves the 4f electron of trivalent Ce at the Fermi level, which can make an insulator a metal. A partly filled 4f shell has several states in r²SCAN, and a calculation can end in one that is up to 0.1 eV per atom above the lowest.", "r²SCAN can choose the wrong magnetic order, or give one to a crystal that really has none."], "caution": "Some of these results are doubtful; see the notes after them.", "values": {"surface_energy_J_per_m2": null, "ionisation_energy_eV": null, "electron_affinity_eV": null}, "structure": {"cell": {"a": 7.687, "b": 6.023, "c": 8.979}, "sites": [["Ce", "4a", 0.115, 0.0733, 0], ["B", "4a", 0.147, 0.5953, 0.1711], ["S", "4a", 0.0023, 0.5941, 0.0132], ["S", "4a", 0.2029, 0.8658, 0.7024], ["S", "4a", 0.1721, 0.835, 0.2931]], "relaxed_in": "r²SCAN", "starting_structure": "a measured one from the Crystallography Open Database", "slab": {"atoms": 60, "thickness_A": 23.1, "surface_cell": {"a": 6.02, "b": 8.98, "gamma": 90.0}}}, "ground_state": {"method": "r²SCAN", "program": "dft", "energy_above_hull_meV_per_atom": 0, "magnetic_order": "ferromagnetic"}, "notes_on_the_results": {"notes": ["The slab, or the cell that it's set against, may not have kept the crystal's state of spins and orbitals. So its figures are unreliable, and none is given as a value.", "The remaining notes are on the crystal's structure and ground state.", "Beside the open 4f shell of trivalent Ce, the gap in r²SCAN usually opens at the 4f levels, and one of this size was typically a third of HSE06's in our tests."], "on_the_method": {"known_error": "None applies, since it gives no value."}}, "run_times": {"this_property": ["The learned potential PET-OMat, first guess at the structure, which DFT may not use (20 atoms): 11 s on 4 vCPUs (AMD EPYC).", "The learned potential PET-OMat, screening and relaxations of candidate slabs, 3 runs (at most 96 atoms): from 92 s (1 face) to 4.5 min (13 faces) on 16 vCPUs, summing to 8.6 min.", "r²SCAN relaxation in a fixed cell, with its SCF unconverged, 8 runs (spin-polarised, cell with vacuum): from 6.6 min (40 atoms, 12 k-points) to 75 min (100 atoms, 9 k-points) on 16 vCPUs, summing to 3.1 h.", "r²SCAN relaxation in a fixed cell, with its SCF unconverged (60 atoms, 9 k-points, spin-polarised, cell with vacuum): 26 min on 32 vCPUs (Intel Xeon).", "r²SCAN relaxation in a fixed cell, 6 runs (spin-polarised, cell with vacuum): from 25 min (40 atoms, 12 k-points, 7 steps) to 4.0 h (100 atoms, 9 k-points, 8 steps) on 32 vCPUs, summing to 11 h.", "r²SCAN single point, 6 runs (spin-polarised): from 3.5 min (20 atoms, 96 k-points) to 34 min (40 atoms, 16 k-points, cell with vacuum) on 16 vCPUs (AMD EPYC), summing to 88 min.", "r²SCAN single point, 3 runs (60 atoms, spin-polarised, cell with vacuum): from 43 min (20 k-points) to 89 min (12 k-points) on 32 vCPUs (AMD EPYC), summing to 3.3 h.", "r²SCAN single point, with its SCF unconverged, 5 runs (spin-polarised, cell with vacuum): from 19 min (60 atoms, 12 k-points) to 3.9 h (100 atoms, 12 k-points) on 16 vCPUs, summing to 8.0 h.", "r²SCAN single point with band energies, with its SCF unconverged (60 atoms, 20 k-points, bands at 16 k-points, spin-polarised, cell with vacuum): 26 min on 16 vCPUs (Intel Xeon).", "r²SCAN single point with band energies (60 atoms, 20 k-points, bands at 16 k-points, spin-polarised, cell with vacuum): 96 min on 32 vCPUs (Intel Xeon).", "r²SCAN single point with band energies (20 atoms, 24 k-points, bands at 1 k-point, spin-polarised): 4.0 min on 4 vCPUs (AMD EPYC).", "r²SCAN single point with band energies (20 atoms, 54 k-points, bands at 1 k-point, spin-polarised): 2.2 min on 16 vCPUs (Intel Xeon).", "HSE06 single point with band energies (20 atoms, 24 k-points, bands at 3 k-points, spin-polarised): 19 min on 16 vCPUs (AMD EPYC).", "HSE06 single point, with its SCF unconverged, 2 runs (40 atoms, 6 k-points, spin-polarised, cell with vacuum): 5.8 to 7.7 min each on 16 vCPUs (AMD EPYC).", "r²SCAN single point, out of memory (100 atoms, 12 k-points, spin-polarised, cell with vacuum): 3 s on 32 vCPUs (Intel Xeon).", "Together these used 728 vCPU-hours.", "These runs were for 4 cuts of its faces together."]}}